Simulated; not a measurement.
{"material": "amorphous Si₇₅Zr₂₅ oxide", "nominal_atomic_percent": {"O": 66.67, "Si": 25.0, "Zr": 8.33}, "how_its_cells_were_made": "The learned potential PET-MAD-S 1.6 cooled 6 melts of about 100 atoms (starting temperature 4200 to 4500 K) at 92 to 99 K/ps, with its pressure corrected to DFT's, to 45% of their starting temperature, and then to 300 K in a few ps. VASP, in r²SCAN+rVV10 without spin, then relaxed each glass's atoms and volume at 0 K. Springs kept the hot anions from pairing. So fast a quench leaves more disorder than a real glass has, and the composition may really crystallise or unmix.", "cell": "Number 3 of 6. One cell's values scatter about the glass's.", "atoms_in_the_cell": {"O": 66, "Si": 25, "Zr": 8}, "structure": {"method": "A learned potential's quench, last relaxed in r²SCAN+rVV10 by our DFT code.", "cubic_cell_side_angstrom": 11.318, "positions_angstrom": {"O": [[1.2, 6.03, 7.07], [8.47, 3.22, 5.56], [7.81, 9.4, 8.09], [11.09, 1.88, 2.84], [0.72, 0.7, 6.31], [9.55, 8.05, 3.52], [5.07, 0.36, 8.81], [2.47, 9.01, 0.75], [10.22, 5.49, 9.94], [6.92, 3.0, 0.77], [5.13, 8.37, 1.78], [4.26, 9.54, 10.11], [7.69, 7.51, 1.79], [0.6, 2.98, 9.57], [9.33, 3.04, 9.58], [10.17, 10.23, 7.11], [10.72, 4.76, 5.61], [4.82, 11.11, 3.73], [10.02, 8.21, 8.83], [10.93, 0.75, 8.79], [8.85, 9.83, 1.73], [4.93, 9.29, 7.77], [5.76, 7.19, 6.46], [2.42, 11.11, 10.39], [5.57, 6.79, 3.93], [3.38, 11.05, 6.03], [10.22, 7.78, 0.82], [2.73, 4.72, 8.67], [4.52, 2.9, 7.82], [2.6, 9.73, 3.66], [9.03, 1.09, 1.08], [6.84, 4.91, 2.66], [6.05, 4.56, 5.22], [5.99, 7.26, 9.01], [2.56, 1.21, 8.21], [7.41, 0.1, 10.27], [8.04, 6.21, 4.67], [4.5, 1.89, 2.26], [3.63, 4.21, 3.23], [2.23, 2.0, 3.55], [4.51, 8.88, 4.94], [6.71, 2.39, 3.38], [1.53, 1.9, 0.92], [1.73, 3.54, 6.19], [5.15, 4.89, 9.5], [1.42, 6.92, 9.58], [6.81, 8.89, 11.08], [7.66, 5.25, 9.89], [1.18, 4.1, 2.36], [8.95, 4.85, 7.63], [3.49, 7.11, 7.93], [8.92, 3.31, 2.46], [10.44, 2.8, 7.26], [4.29, 2.29, 5.0], [6.41, 1.36, 6.81], [9.25, 7.98, 6.25], [3.64, 2.89, 10.31], [6.62, 0.07, 1.83], [7.22, 8.69, 4.75], [6.62, 2.51, 9.21], [1.36, 10.09, 8.03], [4.18, 10.97, 1.09], [5.94, 6.43, 0.17], [8.8, 0.64, 3.38], [2.55, 6.46, 2.31], [1.68, 5.56, 4.54]], "Si": [[10.7, 2.36, 8.76], [8.58, 7.74, 4.81], [5.66, 1.73, 8.18], [3.77, 2.62, 3.51], [5.8, 7.96, 5.04], [3.75, 10.29, 4.65], [3.35, 10.12, 11.31], [9.27, 8.96, 7.57], [2.19, 6.21, 8.34], [6.38, 7.83, 0.89], [9.54, 1.84, 2.54], [0.16, 11.07, 7.51], [6.2, 5.96, 9.99], [9.6, 3.93, 6.43], [2.25, 5.1, 3.1], [6.64, 5.57, 4.12], [7.28, 3.42, 2.28], [9.02, 4.72, 9.23], [8.21, 11.24, 2.02], [9.14, 8.24, 1.94], [5.06, 0.37, 2.23], [1.0, 4.95, 5.87], [4.99, 7.67, 7.78], [1.18, 2.47, 2.36], [4.02, 3.86, 9.08]], "Zr": [[3.26, 8.28, 2.4], [7.77, 1.93, 10.66], [3.28, 10.55, 8.37], [6.4, 9.9, 9.43], [2.03, 1.81, 10.3], [2.45, 1.71, 6.27], [6.54, 2.67, 5.32], [10.91, 7.29, 10.27]]}}, "density": {"method": "The volume that VASP's r²SCAN+rVV10 gave after the learned potential's quench.", "known_error": "It was 4% from the measured density (root mean square) in 45 oxide glasses and dense films.", "g_per_cm3": 2.85}, "thermal_conductivity": {"method": "Calculated by the harmonic theory of Allen and Feldman, in r²SCAN+rVV10 without spin, by our plane-wave PAW DFT code. That relaxed the cell's atoms again at its volume, to 0.003 eV/Å, and found its force constants by perturbation theory, at 500 eV and Γ. They were interpolated to 4×4×4 wavevectors, with the long-ranged forces of the Born charges. A mode's diffusivity sums its couplings to the others by the heat flux, and we gave that sum's delta function a Gaussian's standard deviation of 1.4 meV, which is four spacings of the lower half of the modes. The modes have Bose–Einstein statistics, and the structure is frozen at every temperature. Anharmonicity, the long free paths of sound waves, any electrons' heat and a film's interfaces are left out.", "known_error": "It usually reads low, and it failed its check on films. For about 55 bulk oxide glasses at room temperature, it gave a median 0.8 of the measured value, and 0.65 to 1.1 for eight in ten. About a quarter of those were measured as diffusivities, which we multiplied by our own heat capacities. For 19 oxide and nitride films the median was 0.8 too, but that range was 0.5 to 1.6, and it predicted the changes between one laboratory's films no better than assuming none. In–Zn and In–Ga–Zn oxides read 0.45 to 0.75, and no oxide of Hf or Zr could be checked. Other temperatures are nearly unchecked, and the cold values can be much lower still, as Si₃N₄'s was at 100 K.", "cautions": ["Some of these results are doubtful; see the notes after them."], "at_300_k_w_per_m_k": 0.74, "along_x_y_and_z_at_300_k_w_per_m_k": [0.778, 0.774, 0.667], "by_temperature_w_per_m_k": {"100 K": 0.402, "150 K": 0.534, "200 K": 0.624, "250 K": 0.69, "300 K": 0.74, "400 K": 0.811, "500 K": 0.856, "600 K": 0.886}, "notes_on_the_results": {"cautions": ["In this cell, some interpolated modes away from Γ are imaginary, and are left out."]}}, "dielectric_response": {"method": "Perturbation theory in r²SCAN+rVV10 by our DFT code, on a shifted 2×2×2 mesh, with the ions' part from the harmonic modes at Γ. One soft mode can dominate that part in a cell.", "known_error": "These weren't themselves checked against measurements. In 356 oxide cells both constants were a median 2% above those of a method in VASP, whose static constant erred by about 25% against measured oxides. That one was 1.6 to 1.8 times too high for five of nine films with much La or Zr, and only 0.4 to 0.6 of the four highest measured constants, those of Nb₂O₅, SrTa₂O₆, LaLuO₃ and a bismuth borate.", "electronic_dielectric_constant": 2.57, "static_dielectric_constant": 6.95, "mean_born_charges_e": {"O": -1.8, "Si": 3.35, "Zr": 4.36}}, "run_times": ["r²SCAN+rVV10 relaxation, perturbation theory with a field and Allen–Feldman sums in our DFT code (99 atoms): 449 s on 16 vCPUs (AMD EPYC)."]}